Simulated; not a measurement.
{"conductor": "RuAl (CsCl type)", "boundary": "Σ17 (223)[1-10] symmetric tilt boundary", "disorientation_deg": 61.9, "series": ["The resistance of grain boundaries in RuAl (CsCl type): symmetric tilt about [1-10]", "The resistance of the Σ17 (223)[1-10] symmetric tilt boundary in cubic conductors"], "method": "Landauer transmission at zero bias between two semi-infinite perfect crystals, from plane-wave PAW DFT in our DFT code, in r²SCAN, PBEsol and LAK (the meta-GGA of Lebeda, Aschebrock and Kümmel), all on one structure. The junction's potential comes from a slab of 133 atoms, with about 15 Å or more of each crystal, k-points that span 38 Å or more, a Gaussian smearing of 0.1 eV and no search for lower electronic states. The program then solved that slab again with Fermi–Dirac occupations at 300 K, on k-points that it chose for an error of 1% in the resistance (111 inequivalent ones in r²SCAN, where the table of runs counts the first run's). Each crystal's potential comes from a bulk run of its own. The plane waves fade out smoothly around 450 eV in r²SCAN, 360 eV in PBEsol and 570 eV in LAK. The conductance per area, G, is averaged over the electrons' energies at 300 K, with the atoms at rest, and is summed over 344 inequivalent k-points in r²SCAN, which the program refined. With G₁ and G₂ the perfect crystals' ballistic conductances, the specific resistance is 1/G − (1/G₁ + 1/G₂)/2, a formula that takes the arriving electrons' directions to be randomised. 1 fΩ m² is 10⁻¹⁵ Ω m².", "structure_found_by": "The clean boundary is flat, ordered and at 0 K. 327 trials on interatomic potentials, ranked by the learned potential PET-MAD, proposed its forms, at the crystal's own composition. r²SCAN relaxed the best in a periodic bicrystal, whose boundaries are about 13 Å apart, and this is the lowest that ended soundly, or the simplest that ties with it. It was then set between two perfect crystals at r²SCAN's lattice, which were held at the offset of that bicrystal's grains, and r²SCAN relaxed the 19 Å between them again, in a slab with about 7 Å or more of each.", "tests": "On 15 ordered grain boundaries in 11 conductors, 25 Å of each crystal in the slab changed the resistance by at most 0.5%. Relaxing a region about 10 Å thicker around each of those boundaries changed its resistance by at most 2%. As a second code, SIESTA with TBtrans repeated 200 of our smaller ordered boundaries in PBEsol, on the same structures and by the same formula. Of those, 95 had a guest, and 183 were drawn at random. It gave no result on 2 more. Our DFT code's whole resistance differed from SIESTA's by a median 1.3%, and by at most 20%.", "lab_check": "We found no usable measurement of the resistance of a boundary or fault in such a compound. On elemental metals' clean boundaries this method missed its lab check, as in earlier studies, since real polycrystals resisted up to several times as much.", "results": {"r²SCAN": {"specific_resistance_fOhm_m2": 0.899, "conductance_per_fOhm_m2": 0.6158, "perfect_crystal's_ballistic_conductance_per_fOhm_m2": 1.38, "percent_of_channels_reflected": 55.4, "program's_estimate_of_the_k_sum's_error_in_the_conductance_percent": 0.7}, "PBEsol": {"specific_resistance_fOhm_m2": 0.873, "conductance_per_fOhm_m2": 0.6258, "perfect_crystal's_ballistic_conductance_per_fOhm_m2": 1.38, "percent_of_channels_reflected": 54.7, "program's_estimate_of_the_k_sum's_error_in_the_conductance_percent": 0.7}, "LAK": {"specific_resistance_fOhm_m2": 0.941, "conductance_per_fOhm_m2": 0.6003, "perfect_crystal's_ballistic_conductance_per_fOhm_m2": 1.38, "percent_of_channels_reflected": 56.5, "program's_estimate_of_the_k_sum's_error_in_the_conductance_percent": 0.7}}, "range_across_methods_as_percent_of_their_mean": 7.5, "resistivity_that_one_such_boundary_across_a_line_every_10_nm_would_add_uOhm_cm": {"r²SCAN": 8.99, "PBEsol": 8.73, "LAK": 9.41}, "copper_calculated_likewise": {"boundary": "Σ5 (210)[001] symmetric tilt boundary", "specific_resistance_fOhm_m2": {"r²SCAN": 0.142, "PBEsol": 0.14, "LAK": 0.146}, "this_boundary's_over_that": {"r²SCAN": 6.3, "PBEsol": 6.2, "LAK": 6.4}}, "the_boundary": {"about": "In r²SCAN, for the clean boundary in the periodic bicrystal. A bond joins unlike atoms within 3.23 Å. An atom is disturbed if its neighbours lie, as a root mean square, over a tenth of the shortest bond from their places in either grain.", "lattice_constants_A": [2.983, 2.983, 2.983], "energy_J_m2": 1.55, "excess_volume_A3_per_A2": 0.33, "repeat's_area_A2": 36.7, "the_boundary's_plane_is": "a mirror", "disturbed_atoms_per_nm2": 30.0, "net_bonds_missing_per_nm2": 10.9, "shortest_distances_A": {"bicrystal": {"Al–Al": 2.71, "Al–Ru": 2.41, "Ru–Ru": 2.3}, "bulk": {"Al–Al": 2.98, "Al–Ru": 2.58, "Ru–Ru": 2.98}}}, "its_electrons": {"method": "r²SCAN", "percent_reflected_at_0.15_eV_below_the_Fermi_level_at_it_and_0.15_eV_above": [56, 55, 55], "least_and_most_Bader_charge_e": {"between_the_crystals": {"Al": [1.8, 2.13], "Ru": [-2.28, -1.59]}, "in_the_lower_crystal": {"Al": 2.12, "Ru": -2.12}}}, "structure": {"repeat_in_the_plane_A": [[4.2186, 0.0, 0.0], [-2.1093, 8.697, 0.0]], "lower_crystal": {"fills_the_heights_below_A": 3.238, "vectors_A": [[4.2186, 0.0, 0.0], [2.1093, 8.697, 0.0], [-2.1093, -3.5811, 0.7235]], "atoms_A": [["Ru", 1.055, 3.837, 3.781], ["Al", 1.055, 4.348, 6.313]]}, "atoms_between_A": [["Al", 1.055, 1.276, 3.431], ["Ru", 1.055, 3.828, 3.779], ["Al", 1.055, 6.385, 4.12], ["Ru", 3.164, 0.258, 4.508], ["Al", 3.164, 2.812, 4.889], ["Ru", -1.055, 5.362, 5.223], ["Al", -1.055, 7.934, 5.589], ["Ru", 1.055, 1.786, 5.969], ["Al", 1.055, 4.329, 6.31], ["Ru", 1.055, 6.894, 6.615], ["Al", 3.164, 0.781, 7.078], ["Ru", 3.164, 3.314, 7.444], ["Al", -1.055, 5.877, 7.741], ["Ru", -1.055, 8.467, 8.12], ["Al", 1.055, 2.3, 8.548], ["Ru", 1.055, 4.828, 8.833], ["Al", 1.055, 7.379, 9.017], ["Ru", 3.164, 1.339, 9.733], ["Al", 3.164, 3.863, 10.016], ["Ru", -1.055, 6.435, 10.265], ["Al", 1.055, 0.352, 10.613], ["Al", 1.055, 5.347, 11.272], ["Ru", 1.055, 2.832, 11.298], ["Ru", 1.055, 7.955, 11.476], ["Al", 3.164, 1.798, 12.626], ["Al", -1.055, 6.894, 12.626], ["Ru", -1.055, 4.367, 12.626], ["Ru", 1.055, 7.955, 13.776], ["Ru", 1.055, 2.832, 13.955], ["Al", 1.055, 5.347, 13.98], ["Al", 1.055, 0.352, 14.64], ["Ru", -1.055, 6.435, 14.987], ["Al", 3.164, 3.863, 15.236], ["Ru", 3.164, 1.339, 15.519], ["Al", 1.055, 7.379, 16.235], ["Ru", 1.055, 4.828, 16.419], ["Al", 1.055, 2.3, 16.705], ["Ru", -1.055, 8.467, 17.133], ["Al", -1.055, 5.877, 17.512], ["Ru", 3.164, 3.314, 17.808], ["Al", 3.164, 0.781, 18.174], ["Ru", 1.055, 6.894, 18.637], ["Al", 1.055, 4.329, 18.942], ["Ru", 1.055, 1.786, 19.283], ["Al", -1.055, 7.934, 19.664], ["Ru", -1.055, 5.362, 20.029], ["Al", 3.164, 2.812, 20.363], ["Ru", 3.164, 0.258, 20.745], ["Al", 1.055, 6.385, 21.133], ["Ru", 1.055, 3.828, 21.474], ["Al", 1.055, 1.276, 21.822]], "upper_crystal": {"fills_the_heights_above_A": 22.014, "vectors_A": [[-4.2186, 0.0, 0.0], [-2.1093, -8.697, 0.0], [2.1093, 3.5811, 0.7235]], "atoms_A": [["Ru", 1.055, 4.86, 16.407], ["Al", 1.055, 4.348, 18.939]]}}, "run_times": ["r²SCAN relaxation between two leads, in our DFT code (89 atoms): 12 s on one H100.", "r²SCAN transmission in our DFT code (133 atoms): 174 s on one H200.", "PBEsol transmission in our DFT code (133 atoms): 159 s on one H200.", "LAK transmission in our DFT code (133 atoms): 214 s on one H200."]}